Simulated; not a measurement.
{"material": "amorphous Hf₆₇Ti₁₈Al₁₅ oxide", "family": "amorphous high-κ oxides", "design": {"base": "Hf", "second": "Al", "second_percent": 15, "third": "Ti", "third_percent": 18, "fourth": null, "fourth_percent": 0, "nitrogen": 0}, "nominal_atomic_percent": {"Al": 5.13, "Hf": 22.91, "O": 65.81, "Ti": 6.15}, "method": "One cell of this glass, which learned potentials quenched from the melt and DFT then relaxed. One cell's values scatter about the glass's. Springs kept the hot anions from pairing. So fast a quench leaves more disorder than a real glass has, and the composition may really crystallise or unmix. VASP then calculated the cells in r²SCAN+rVV10 at one k-point, without spin. A cell counts as relaxed if no force is over 0.15 eV/Å. A learned potential proposes how the ions follow a strain or a field, and directions in which it slides are pinned. That can leave one cell's modulus a fifth too high. The moduli are Voigt's averages, an upper bound. Neighbours are counted within 1.32 times the cation's usual distance to its three nearest anions, and their means are over the cations. The mean bond length averages each kind of bond's median. The formation energy is from the elements' crystals and molecules, whose runs had their own cutoff and k-meshes, with no correction. The electrons' responses are plain r²SCAN's. The spectrum is of independent electrons on a finer mesh, with the empty bands raised by HSE06's shift. Tauc's line is fitted where α is 30,000 to 200,000 per cm, and no gap is given where it ends well below the cells' lowest transitions. The index is at 633 nm, from ε∞ in a finite field, with that spectrum's dispersion.", "check_against_measurements": {"summary": "Against measurements on dense films and bulk glasses of oxides and oxynitrides, this method's mean error, and its root-mean-square error in a change, were: density 1% low and 5% (45 cases); Young's modulus 18% low and 21% (29 cases); index 1% high and 3% (34 cases); dielectric constant κ 3% low and 37% (76 cases); Tauc gap 13% low and 23% (31 cases, and 1 with no value). Over amorphous materials of all sorts, they were 1% high and 2% for 50 bond lengths, and 1% high and 13% for 53 coordination numbers. No formation energy or thermal conductivity was compared.", "properties": {"density": {"bar": "met", "least_change_taken_as_resolved": "12%"}, "Young's modulus": {"bar": "missed, with an error in a change of 21% (23% among films), against a bar of 11% and 64% for predicting no change", "least_change_taken_as_resolved": "26%"}, "refractive index": {"bar": "missed, with an error in a change of 4.1% among films, against a bar of 3.5% and 19% for predicting no change", "least_change_taken_as_resolved": "7%"}, "dielectric constant κ": {"bar": "missed, with an error in a change of 37% (45% among films), against a bar of 15% and 90% for predicting no change", "least_change_taken_as_resolved": "57%"}, "Tauc gap": {"bar": "missed, with an error in a change of 23%, against a bar of 9% and 39% for predicting no change", "least_change_taken_as_resolved": "26%"}, "mean bond length": {"bar": "missed, with an error in a change of 2.7% among films, against a bar of 2% and 22% for predicting no change", "least_change_taken_as_resolved": "4%"}, "mean coordination number": {"bar": "missed, with an error in a change of 13% (15% among films), against a bar of 10% and 69% for predicting no change", "least_change_taken_as_resolved": "17%"}}}, "atoms_in_the_cell": {"Al": 4, "Hf": 23, "O": 66, "Ti": 7}, "density_g_per_cm3": 8.094, "youngs_modulus_gpa": 190.916, "mean_coordination": 6.353, "mean_bond_length_angstrom": 2.068, "formation_energy_ev_per_atom": -3.607, "static_dielectric_constant": 20.269, "refractive_index": 2.15, "tauc_gap_ev": 4.333, "bulk_modulus_gpa": 177.206, "shear_modulus_gpa": 72.293, "electronic_dielectric_constant": 4.463, "hse06_gap_between_levels_at_gamma_ev": 4.45, "failures": [], "structure_from_the_learned_potential": {"cubic_cell_side_angstrom": 10.499, "positions_angstrom": {"Al": [[6.406, 10.462, 7.136], [8.664, 1.817, 5.741], [3.635, 4.021, 3.958], [0.258, 2.085, 9.401]], "Hf": [[1.339, 7.438, 1.344], [7.218, 9.97, 4.033], [8.894, 2.374, 2.384], [3.233, 7.575, 4.081], [3.569, 5.002, 0.793], [8.967, 7.026, 5.898], [4.501, 2.38, 9.419], [2.027, 10.123, 9.096], [3.91, 0.431, 4.399], [5.623, 2.691, 2.151], [0.249, 4.581, 7.007], [3.472, 5.25, 6.604], [1.485, 1.763, 5.957], [6.305, 4.168, 7.098], [9.934, 9.813, 7.186], [6.969, 5.049, 0.048], [6.66, 5.266, 3.974], [1.677, 1.936, 1.911], [9.054, 7.371, 9.306], [0.703, 5.222, 3.484], [5.441, 7.47, 1.975], [5.04, 7.525, 9.19], [0.555, 9.701, 3.951]], "O": [[8.963, 8.273, 0.712], [9.86, 3.777, 3.291], [5.106, 8.837, 0.362], [4.707, 4.598, 2.616], [7.084, 3.427, 3.254], [10.059, 2.857, 6.248], [6.94, 8.699, 2.437], [4.963, 4.443, 5.316], [8.287, 1.222, 4.052], [4.392, 9.091, 3.019], [1.552, 5.278, 1.212], [5.368, 6.86, 3.976], [9.081, 9.047, 3.442], [0.962, 0.829, 0.012], [9.368, 5.909, 7.647], [2.469, 9.347, 4.67], [3.946, 7.315, 5.974], [2.073, 3.641, 3.045], [5.25, 6.23, 0.346], [1.303, 7.391, 3.485], [10.492, 3.028, 0.785], [5.244, 3.808, 0.341], [6.949, 3.714, 8.954], [1.858, 1.154, 3.955], [5.856, 0.645, 2.851], [10.447, 5.63, 5.3], [1.112, 8.759, 7.807], [7.221, 8.349, 5.352], [8.361, 6.401, 4.009], [9.054, 1.888, 8.999], [10.081, 6.384, 2.061], [1.767, 6.035, 7.359], [5.588, 1.336, 0.482], [8.652, 8.291, 7.567], [7.04, 5.855, 6.028], [0.634, 9.256, 1.9], [2.068, 3.689, 6.258], [10.269, 8.521, 5.588], [0.515, 6.695, 9.849], [6.258, 1.159, 8.504], [3.244, 0.615, 1.739], [4.383, 3.65, 7.824], [0.89, 1.038, 7.922], [4.267, 2.361, 3.705], [7.121, 6.846, 9.442], [10.405, 0.976, 2.417], [5.21, 6.107, 7.643], [2.744, 5.512, 4.556], [5.922, 8.743, 7.613], [3.282, 1.03, 6.173], [2.93, 3.033, 0.306], [7.09, 6.083, 1.978], [7.602, 3.098, 0.867], [3.579, 0.738, 9.153], [0.61, 3.813, 8.949], [8.375, 0.71, 0.776], [7.366, 2.963, 6.097], [10.419, 0.479, 5.502], [3.34, 6.916, 1.964], [2.018, 8.611, 10.396], [8.965, 5.336, 10.326], [3.239, 6.137, 9.576], [9.85, 9.612, 9.384], [5.694, 10.499, 5.456], [3.453, 8.497, 8.47], [8.118, 0.311, 6.642]], "Ti": [[8.598, 7.523, 2.459], [2.001, 7.315, 8.709], [7.537, 1.83, 9.831], [4.82, 10.349, 1.435], [0.144, 4.743, 0.044], [5.808, 7.455, 6.197], [9.844, 10.072, 0.68]]}}, "structure_relaxed_by_dft": {"cubic_cell_side_angstrom": 10.476, "positions_angstrom": {"Al": [[6.379, 10.437, 7.115], [8.647, 1.81, 5.72], [3.667, 4.024, 3.963], [0.257, 2.083, 9.391]], "Hf": [[1.317, 7.423, 1.325], [7.2, 9.95, 4.014], [8.886, 2.364, 2.369], [3.219, 7.571, 4.076], [3.543, 4.978, 0.842], [8.943, 6.999, 5.888], [4.478, 2.389, 9.41], [2.037, 10.11, 9.039], [3.89, 0.44, 4.375], [5.635, 2.674, 2.165], [0.249, 4.573, 6.981], [3.457, 5.237, 6.599], [1.476, 1.762, 5.933], [6.28, 4.16, 7.077], [9.899, 9.79, 7.174], [6.939, 5.03, 0.063], [6.632, 5.246, 3.966], [1.662, 1.942, 1.894], [9.026, 7.36, 9.284], [0.751, 5.21, 3.466], [5.415, 7.448, 1.974], [5.029, 7.496, 9.176], [0.525, 9.673, 3.943]], "O": [[8.982, 8.248, 0.718], [9.947, 3.707, 3.274], [5.087, 8.807, 0.359], [4.76, 4.601, 2.638], [7.114, 3.419, 3.252], [10.03, 2.849, 6.241], [6.921, 8.672, 2.427], [4.965, 4.455, 5.307], [8.274, 1.217, 4.035], [4.386, 9.077, 3.005], [1.516, 5.269, 1.214], [5.348, 6.854, 3.97], [9.053, 9.026, 3.414], [0.976, 0.82, 0.012], [9.345, 5.888, 7.639], [2.449, 9.346, 4.631], [3.936, 7.314, 5.972], [2.175, 3.674, 2.957], [5.223, 6.198, 0.35], [1.294, 7.367, 3.469], [10.459, 3.002, 0.756], [5.209, 3.789, 0.364], [6.896, 3.693, 8.944], [1.859, 1.211, 3.941], [5.858, 0.64, 2.823], [10.423, 5.613, 5.276], [1.098, 8.726, 7.778], [7.205, 8.327, 5.327], [8.334, 6.379, 4.004], [9.03, 1.893, 8.97], [10.049, 6.357, 2.073], [1.766, 6.007, 7.359], [5.594, 1.34, 0.477], [8.617, 8.268, 7.547], [7.025, 5.851, 6.027], [0.662, 9.244, 1.904], [2.066, 3.685, 6.211], [10.235, 8.503, 5.568], [0.496, 6.679, 9.831], [6.244, 1.157, 8.474], [3.255, 0.657, 1.774], [4.363, 3.637, 7.797], [0.891, 1.045, 7.915], [4.307, 2.37, 3.749], [7.094, 6.836, 9.439], [10.382, 0.949, 2.41], [5.185, 6.084, 7.637], [2.748, 5.508, 4.544], [5.9, 8.727, 7.607], [3.256, 0.981, 6.177], [2.896, 3.027, 0.282], [7.073, 6.071, 1.971], [7.58, 3.099, 0.871], [3.616, 0.702, 9.207], [0.605, 3.806, 8.923], [8.374, 0.721, 0.784], [7.351, 2.961, 6.069], [10.386, 0.483, 5.492], [3.324, 6.896, 1.966], [1.969, 8.611, 10.357], [8.931, 5.317, 10.301], [3.204, 6.133, 9.601], [9.815, 9.604, 9.352], [5.671, 10.458, 5.432], [3.437, 8.483, 8.452], [8.085, 0.306, 6.612]], "Ti": [[8.559, 7.482, 2.456], [1.994, 7.307, 8.695], [7.512, 1.825, 9.801], [4.804, 10.336, 1.396], [0.134, 4.735, 0.032], [5.79, 7.451, 6.18], [9.841, 10.046, 0.691]]}}, "run_times": ["melt and quench on the learned potential PET-MAD-S 1.6 (with VASP's single points, to correct its pressure), 6 runs (97 to 102 atoms): 6,847 to 7,904 s each on 4 vCPUs (AMD EPYC, Intel Xeon).", "r²SCAN+rVV10 relaxation in VASP, 6 runs (97 to 102 atoms): 533 to 1,777 s each on 16 vCPUs (AMD EPYC).", "r²SCAN response to a field in VASP, 4 runs (97 to 102 atoms): 1,658 to 2,327 s each on 16 vCPUs (AMD EPYC).", "r²SCAN+rVV10 force constants in VASP, 4 runs (97 to 102 atoms): 585 to 1,063 s each on 16 vCPUs (AMD EPYC, Intel Xeon).", "r²SCAN+rVV10 elastic constants in VASP, 6 runs (97 to 102 atoms): 1,290 to 3,760 s each on 16 vCPUs (AMD EPYC).", "HSE06 levels in VASP, 4 runs (97 to 102 atoms): 203 to 595 s each on 16 vCPUs (AMD EPYC).", "r²SCAN optical spectrum in VASP, 4 runs (97 to 102 atoms): 652 to 1,303 s each on 16 vCPUs (AMD EPYC)."]}